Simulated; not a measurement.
{"property": "hyperfine couplings of a paramagnetic defect, as ESR and ENDOR would see them", "host": "silicon", "formula": "Si", "defect": "Al on a site of Si next to a vacancy of Si", "symbol": "Al_Si–v_Si", "charge": 0, "spin_S": "1/2", "method": "Every coupling is calculated by DFT, and not measured, in the plane-wave PAW program VASP 6.6.1 (a patched build), with the tensors as in Szász, Hornos, Marsman and Gali (Phys. Rev. B 88, 075202). Each is under its method's name: the screened hybrid HSE06; DD-PBE0, an unscreened hybrid with a share of 1/ε∞ = 0.089 of exact exchange (with ε∞ from HSE06 in our DFT code); the meta-GGA r²SCAN; or the GGA PBEsol. With less exact exchange a trapped carrier tends to spread further. The cell has 216 sites, on r²SCAN's lattice from our DFT code, with the Γ point alone, a cutoff of 280 eV and the PAW files Al_GW and Si_GW. The starting structure and the spin came from an earlier search over sites, shapes and spins, in r²SCAN and HSE06 in our DFT code. HSE06 relaxed it at that spin, aiming at forces under 0.05 eV/Å. Each method was then made self-consistent at that one structure and spin, from HSE06's orbitals. To show the one k-point's error, which is probably smaller in the hybrids, PBEsol was also run on a 2×2×2 Monkhorst–Pack mesh. It leaves out the frozen core's polarisation at Al and Si. The calculation is scalar-relativistic, with no spin–orbit coupling, and so has no g shift and no orbital term. It has no vibrations either. Nuclear spins, moments and abundances are from EasySpin's table, after Stone (IAEA INDC(NDS)-0658 and 0650).", "lab_check": "For nuclei other than transition-metal guests' own, the method passed its check against 73 measured couplings of 45 centres: HSE06's median error in a coupling's size was 7%, with 65 within 30%. DD-PBE0's was 7%, r²SCAN's 10% and PBEsol's 19%. HSE06's median error in 16 measured quadrupole couplings' sizes was 8%, and 58 of 71 centres had the point group of their source's model. Signs weren't checked, and many of the measured values were read from abstracts or from others' tables. Another 8 measured centres have no finished calculation.", "known_error": "In tests in HSE06 on a few centres, the largest coupling of the atom with the most spin changed by up to 7% in a cell twice as large (5 centres, in SiC, AlN, Si₃N₄ and HfO₂), by up to 3% with a higher cutoff and finer grids (9 centres), and by under 1% when relaxed further (10). In the first two of those tests, weaker couplings changed by up to 11% and 6%. All of those were at the Γ point. For five more centres in smaller cells of InGaZnO₄, In₂O₃ and ZnO, three of them at a mean-value point, the higher cutoff and finer grids changed none by over 4%. In narrower gaps the spin reaches further, and the errors are larger: for Se⁺ in Si, in PBEsol, 512 sites on a mesh changed the nearest Si's coupling by about 20%, and a weaker one by over a factor of two. Each PAW file was tested on a few small radicals or free ions, against all-electron X2C in PySCF in the same functional, with the coupling's operator by our own code. Each isotope below has VASP's error in a for the worst test with s-like spin, and for the worst with pure p or d spin, whose a comes from polarisation alone, where there was such a test. Those errors are percentages of the all-electron HSE06 value, and a positive one lies on the side away from zero. With p or d spin, much of r²SCAN's and PBEsol's difference from HSE06 in a is this error in the core's treatment, so b and the atoms' spins compare the functionals more fairly. The field gradients weren't tested in that way. Quadrupole couplings of B, Zn, Ga, Ge and In may be somewhat off. Searching 61 defects again, with three times the random moves, found a lower state at 7 of their 183 stable charges (4%).", "definitions": "Couplings are for H = S·A·I, with the state's whole spin S, and include the sign of the isotope's magnetic moment. The isotropic part a is the contact term. The axial part b is half of the dipolar principal value of largest size, so an axial tensor has a + 2b along its axis and a − b across it. At g = 2, 28.0 MHz splits a line by 1 mT. Vzz is the electric field gradient's principal value of largest size, and η is |Vxx − Vyy|/|Vzz|. In the methods other than HSE06, b and Vzz are from the principal values whose axes lie nearest to HSE06's. An atom's spin is the net spin, in electrons, of all the space that is nearer to it than to any other atom, so a vacancy's is shared among its neighbours. The parts by angular momentum are those within its PAW sphere, which misses much of a diffuse orbital and can take in some of a neighbour's. Places are in Å from the defect's middle. They and the axes are in the Cartesian frame of the primitive cell below. A small v is a vacancy.", "notes": ["In PBEsol on the mesh a level is partly filled, or a filled one lies above an empty one, so there the state isn't a gapped ground state at this spin.", "In PBEsol the largest coupling of the atom with the most spin differs between the one k-point and the mesh by 21% of the larger, so the other methods' values may be rough too.", "The quadrupole coupling of Al may be somewhat too small, through its PAW file."], "structure_in_HSE06": {"in_words": "One Al lies between the sites, with 6 Si at 2.75 to 2.80 Å. A 4-fold site of Si is empty, 1.20 Å from the Al. A 4-fold site of Si is empty, 1.16 Å from the Al. The two empty sites are 2.36 Å apart.", "atoms_as_element_x_y_z_spin": ["Al -0.01 -0.01 -0.01 0.01", "Si 1.89 1.89 -0.70 0.18", "Si -1.88 -1.89 0.71 0.18", "Si 1.89 -0.70 1.92 0.05", "Si -1.89 0.71 -1.91 0.05", "Si -0.70 1.90 1.92 0.05", "Si 0.71 -1.89 -1.92 0.05"]}, "spin_on_all_atoms_by_element": {"HSE06": {"Al": 0.01, "Si": 0.99}, "DD-PBE0": {"Al": 0.02, "Si": 0.98}, "r²SCAN": {"Al": 0.0, "Si": 1.0}, "PBEsol": {"Al": 0.03, "Si": 0.97}, "PBEsol on the mesh": {"Al": 0.03, "Si": 0.97}}, "isotopes": {"²⁷Al": {"I": "5/2", "γ/2π_MHz/T": 11.103, "Q_barn": 0.1466, "natural_abundance_percent": 100.0, "tests_on_radicals": {"with s-like spin": {"all_electron_a_in_HSE06_MHz": 640, "VASP's_error_percent": {"HSE06": -1, "r²SCAN": -5, "PBEsol": 0}}, "with pure p spin": {"all_electron_a_in_HSE06_MHz": -118, "VASP's_error_percent": {"HSE06": 4, "r²SCAN": 11, "PBEsol": -4}}, "VASP's_error_in_b_in_HSE06_percent": 0}}, "²⁹Si": {"I": "1/2", "γ/2π_MHz/T": -8.465, "natural_abundance_percent": 4.6832, "tests_on_radicals": {"with s-like spin": {"all_electron_a_in_HSE06_MHz": -416, "VASP's_error_percent": {"HSE06": 1, "r²SCAN": -5, "PBEsol": 2}}, "with pure p spin": {"all_electron_a_in_HSE06_MHz": -145, "VASP's_error_percent": {"HSE06": 3, "r²SCAN": -15, "PBEsol": 8}}, "VASP's_error_in_b_in_HSE06_percent": -1}}}, "about_the_shells": "No symmetry was imposed on the runs. The approximate point group has those of the crystal's operations that keep the nearby atoms within 0.07 Å (0.2 Å in a flexible network, if its bonds match), and the main spins and their couplings within 15%, in HSE06 or on a mesh if one was run. Spins and tensors are averaged over it, since the supercell and its k-point often have less symmetry than the defect. Where they split like nuclei by more than that, the group found is too low. A shell is the nuclei of one element that lie about as far from the defect's middle and whose principal values match within about 5% of the largest, by symmetry or by chance. Its values are their mean, and its place, neighbours and axis are those of one of them. Only the defect's own atoms, those with the most spin and the most strongly coupled are given, and none that lies nearly as close to the defect's image in the next cell. The values are for one frozen structure, whose spin can be gathered on fewer atoms than ESR finds. A real centre that hops or tunnels between like distortions shows their average, and one on another of the host's sites may differ.", "approximate_point_group": "C2h", "shells": [{"nucleus": "²⁷Al", "count": 1, "role": "the defect's own", "place_Å": "-0.01 -0.01 -0.01", "from_the_nearest_atom_with_the_most_spin_Å": 2.75, "neighbours": "6 Si at 2.75 to 2.80 Å", "spin_on_each_atom": {"HSE06": 0.011, "DD-PBE0": 0.02, "r²SCAN": 0.0, "PBEsol": 0.029, "PBEsol on the mesh": 0.03}, "spin_in_its_sphere_in_HSE06": {"s": -0.009, "p": -0.011, "d": 0.011}, "isotropic_a_MHz": {"HSE06": -81.4, "DD-PBE0": -54.0, "r²SCAN": -70.2, "PBEsol": -27.0, "PBEsol on the mesh": -30.7}, "axial_b_MHz": {"HSE06": -1.15, "DD-PBE0": -0.6, "r²SCAN": -1.11, "PBEsol": -0.2, "PBEsol on the mesh": -0.17}, "principal_values_in_HSE06_MHz": [-83.7, -81.0, -79.4], "axis_of_b_in_HSE06": "-0.53 -0.53 0.66", "quadrupole_coupling_eQVzz/h_MHz": {"HSE06": 1.98, "DD-PBE0": 1.98, "r²SCAN": 1.97, "PBEsol": 1.92, "PBEsol on the mesh": 1.36}, "η_in_HSE06": 0.32}, {"nucleus": "²⁹Si", "count": 2, "role": "the one with the most spin in HSE06", "place_Å": "1.89 1.89 -0.70", "neighbours": "3 Si at 2.36 to 2.40 Å and 1 Al at 2.77 Å", "spin_on_each_atom": {"HSE06": 0.176, "DD-PBE0": 0.153, "r²SCAN": 0.164, "PBEsol": 0.127, "PBEsol on the mesh": 0.101}, "spin_in_its_sphere_in_HSE06": {"s": 0.019, "p": 0.065}, "isotropic_a_MHz": {"HSE06": -165, "DD-PBE0": -143, "r²SCAN": -166, "PBEsol": -128, "PBEsol on the mesh": -101}, "axial_b_MHz": {"HSE06": -20.9, "DD-PBE0": -18.0, "r²SCAN": -19.0, "PBEsol": -14.4, "PBEsol on the mesh": -11.3}, "principal_values_in_HSE06_MHz": [-207, -145, -144], "axis_of_b_in_HSE06": "-0.57 -0.57 0.59"}, {"nucleus": "²⁹Si", "count": 4, "caution": "Some of these results are doubtful; see the notes after them.", "place_Å": "0.71 -1.89 -1.92", "from_the_nearest_atom_with_the_most_spin_Å": 3.69, "neighbours": "3 Si at 2.35 to 2.40 Å and 1 Al at 2.78 Å", "spin_on_each_atom": {"HSE06": 0.055, "DD-PBE0": 0.049, "r²SCAN": 0.054, "PBEsol": 0.041, "PBEsol on the mesh": 0.071}, "spin_in_its_sphere_in_HSE06": {"s": 0.005, "p": 0.02}, "isotropic_a_MHz": {"HSE06": -44.9, "DD-PBE0": -38.6, "r²SCAN": -48.1, "PBEsol": -34.7, "PBEsol on the mesh": -66.2}, "axial_b_MHz": {"HSE06": -6.56, "DD-PBE0": -5.72, "r²SCAN": -6.28, "PBEsol": -4.73, "PBEsol on the mesh": -7.66}, "principal_values_in_HSE06_MHz": [-58.1, -38.8, -38.0], "axis_of_b_in_HSE06": "-0.55 0.44 0.70", "notes_on_the_results": {"caution": ["Between the one k-point and the mesh, PBEsol differs by over a third in this shell's largest hyperfine coupling, so every method is rough there."]}}, {"nucleus": "²⁹Si", "count": 4, "place_Å": "-4.77 -2.04 3.41", "from_the_nearest_atom_with_the_most_spin_Å": 3.96, "neighbours": "4 Si at 2.35 to 2.36 Å", "spin_on_each_atom": {"HSE06": 0.02, "DD-PBE0": 0.02, "r²SCAN": 0.02, "PBEsol": 0.019, "PBEsol on the mesh": 0.013}, "spin_in_its_sphere_in_HSE06": {"s": 0.001, "p": 0.009}, "isotropic_a_MHz": {"HSE06": -8.11, "DD-PBE0": -6.95, "r²SCAN": -9.84, "PBEsol": -6.0, "PBEsol on the mesh": -8.47}, "axial_b_MHz": {"HSE06": -3.01, "DD-PBE0": -2.96, "r²SCAN": -3.01, "PBEsol": -2.75, "PBEsol on the mesh": -1.81}, "principal_values_in_HSE06_MHz": [-14.1, -5.24, -4.95], "axis_of_b_in_HSE06": "-0.59 -0.52 0.62"}, {"nucleus": "²⁹Si", "count": 2, "place_Å": "4.72 4.72 -0.68", "from_the_nearest_atom_with_the_most_spin_Å": 4.0, "neighbours": "4 Si at 2.36 to 2.39 Å", "spin_on_each_atom": {"HSE06": 0.012, "DD-PBE0": 0.012, "r²SCAN": 0.013, "PBEsol": 0.011, "PBEsol on the mesh": 0.009}, "spin_in_its_sphere_in_HSE06": {"s": 0.001, "p": 0.005}, "isotropic_a_MHz": {"HSE06": -6.66, "DD-PBE0": -6.05, "r²SCAN": -8.41, "PBEsol": -5.97, "PBEsol on the mesh": -7.38}, "axial_b_MHz": {"HSE06": -1.86, "DD-PBE0": -1.78, "r²SCAN": -1.87, "PBEsol": -1.57, "PBEsol on the mesh": -1.01}, "principal_values_in_HSE06_MHz": [-10.4, -4.85, -4.77], "axis_of_b_in_HSE06": "0.60 0.60 -0.52"}, {"nucleus": "²⁹Si", "count": 4, "place_Å": "-3.40 -0.69 2.06", "from_the_nearest_atom_with_the_most_spin_Å": 2.36, "neighbours": "4 Si at 2.34 to 2.36 Å", "spin_on_each_atom": {"HSE06": 0.018, "DD-PBE0": 0.018, "r²SCAN": 0.017, "PBEsol": 0.019, "PBEsol on the mesh": 0.013}, "spin_in_its_sphere_in_HSE06": {"p": 0.005, "d": 0.002}, "isotropic_a_MHz": {"HSE06": -2.19, "DD-PBE0": -3.26, "r²SCAN": -3.64, "PBEsol": -5.17, "PBEsol on the mesh": -3.83}, "axial_b_MHz": {"HSE06": -2.31, "DD-PBE0": -2.27, "r²SCAN": -2.2, "PBEsol": -2.16, "PBEsol on the mesh": -1.45}, "principal_values_in_HSE06_MHz": [-6.82, 0.54, -0.3], "axis_of_b_in_HSE06": "-0.64 0.21 0.74"}], "agreement_between_methods": {"about": "Each is against HSE06. The overlap is 1 − Σ|s − s′|/Σ(|s| + |s′|) over all atoms, and is 1 where their spins are the same. The counts and the mean are over the shells above that have a principal value of 5 MHz or more in HSE06, and the mean is of the changes' sizes, in the principal value whose axis lies nearest to that of HSE06's largest.", "DD-PBE0": {"overlap_of_the_atoms'_spins": 0.93, "shells_with_the_same_sign_of_a": "6 of 6", "same_strongest_shell": true, "mean_change_in_the_largest_principal_value_percent": 15}, "r²SCAN": {"overlap_of_the_atoms'_spins": 0.95, "shells_with_the_same_sign_of_a": "6 of 6", "same_strongest_shell": true, "mean_change_in_the_largest_principal_value_percent": 11}, "PBEsol": {"overlap_of_the_atoms'_spins": 0.84, "shells_with_the_same_sign_of_a": "6 of 6", "same_strongest_shell": true, "mean_change_in_the_largest_principal_value_percent": 31}}, "host_crystal": {"space_group": "Fd-3m", "primitive_cell_Å": ["0.0000 2.7221 -2.7221", "-2.7221 -2.7221 0.0000", "0.0000 2.7221 2.7221"], "supercell_matrix": [[-3, -6, -3], [-3, 0, 3], [-3, 0, -3]], "nearest_image_Å": 16.3}, "run_times": ["a rough start in PBEsol or PBEsol+U, an HSE06 relaxation, and the couplings in HSE06 and then in the three other methods, and in PBEsol on a mesh, in VASP (215 atoms): 2,879 s on 32 vCPUs (AMD EPYC)."]}